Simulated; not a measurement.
{"formula": "Mn2Co2Ir2GaAl", "space_group": "P-4m2", "property": "electric field gradients and quadrupole couplings", "method": {"name": "r²SCAN", "program": "dft", "known_error": "These runs use the DFT code's usual PAW data, as the ground state did."}, "notes": ["The gradients are for atoms at rest. Vzz is the tensor's principal value of largest size. A coupling is the size of eQVzz/h, for the isotope's tabulated quadrupole moment Q (Stone, IAEA, INDC(NDS)-0833, 2021). A site's number counts its element's sites in the structure's order.", "Spin–orbit coupling is left out, which can move the gradients at and beside Ir. In our tests it moved some heavy elements' by next to nothing, and Bi's in Bi₂Se₃ by over half.", "The remaining notes are on the crystal's structure and ground state.", "r²SCAN puts the magnetic metals Cr, Fe and Co too low in energy beside many of their compounds, so one that has been made can seem unstable, most of all where that element is among its competing phases.", "r²SCAN can give a metal moments that are too large, or that the real one lacks, and can choose the wrong order."], "caution": "Some of these results are doubtful; see the notes after them.", "values": {"sites": {"Mn1": {"Vzz_1e21_V_per_m2": -0.67, "asymmetry": 0.13, "isotope": "55Mn", "quadrupole_coupling_size_MHz": 5.35, "highest_NQR_line_MHz": 1.6}, "Mn2": {"Vzz_1e21_V_per_m2": 0.68, "asymmetry": 0.24, "isotope": "55Mn", "quadrupole_coupling_size_MHz": 5.43, "highest_NQR_line_MHz": 1.61}, "Co": {"Vzz_1e21_V_per_m2": 0.61, "asymmetry": 0.91, "isotope": "59Co", "quadrupole_coupling_size_MHz": 6.17, "highest_NQR_line_MHz": 1.2}, "Ir": {"Vzz_1e21_V_per_m2": 4.25, "asymmetry": 0.11, "isotope": "191Ir", "quadrupole_coupling_size_MHz": 83.8, "highest_NQR_line_MHz": 42.0}, "Ga": {"Vzz_1e21_V_per_m2": 1.58, "asymmetry": 0.13, "isotope": "69Ga", "quadrupole_coupling_size_MHz": 6.52, "highest_NQR_line_MHz": 3.27}, "Al": {"Vzz_1e21_V_per_m2": 0.54, "asymmetry": 0.13, "isotope": "27Al", "quadrupole_coupling_size_MHz": 1.9, "highest_NQR_line_MHz": 0.569}}}, "structure": {"cell": {"a": 4.194, "c": 5.942}, "sites": [["Mn", "1a", 0, 0, 0], ["Mn", "1c", 0.5, 0.5, 0.5], ["Co", "2g", 0, 0.5, 0.2504], ["Ir", "2g", 0, 0.5, 0.7473], ["Ga", "1b", 0.5, 0.5, 0], ["Al", "1d", 0, 0, 0.5]], "relaxed_in": "r²SCAN", "starting_structure": "a calculated one from the Open Quantum Materials Database"}, "ground_state": {"method": "r²SCAN", "program": "dft", "energy_above_hull_meV_per_atom": 11, "magnetic_order": "antiferromagnetic"}, "notes_on_the_results": {"notes": ["Among the atoms of Ir, Vzz lies along 2 different directions.", "By Löwdin's projections in the DFT code, Ir's d orbitals hold 8.19 electrons, and dxy + dx²−y² − (dxz + dyz)/2 − dz² is +0.08, with z along the axis of Vzz. These counts move charge from anions to cations, so they compare only between sites with like neighbours, and to about 0.03 electron. A positive imbalance makes Vzz more positive, but uneven p orbitals, which aren't counted, often outweigh it.", "The gradient at Ir is less sure than the known error says.", "At Mn1, Mn2, Co, Ga and Al, a coarser mesh of k-points may change the gradient by up to a quarter, or by 0.04 × 10²¹ V/m² where it is small.", "The gradients are those of the magnetic state, whose order, uneven filling of the orbitals or slight distortion can give a site a gradient or an asymmetry that the structure's symmetry forbids. Where it makes a site's atoms differ, the largest is given. Vzz runs from +3.57 to +4.25 at Ir and from −0.35 to +0.61 at Co. An NQR line leaves out the hyperfine field of that order, which would split it.", "Where the asymmetry is near 1, Vzz's sign and axis say little.", "The remaining notes are on the crystal's structure and ground state.", "In its magnetic order, a distortion strains the crystal by up to 0.4% and shifts atoms by up to 0.03 Å, which is averaged out in the structure that is given."]}, "run_times": {"this_property": ["r²SCAN single point with electric field gradients (16 atoms, 960 k-points, spin-polarised): 4.6 min on 16 vCPUs (Intel Xeon).", "r²SCAN single point with electric field gradients on a coarser k-mesh as a check (16 atoms, 420 k-points, spin-polarised): 59 s on 16 vCPUs (Intel Xeon).", "r²SCAN single point (16 atoms, 420 k-points, spin-polarised): 1.8 min on 16 vCPUs (AMD EPYC).", "Together these used 2.0 vCPU-hours."]}}